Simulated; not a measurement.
{"property": "core-level binding energies and their shifts (XPS)", "surface": "bare NiSi(010), in the setting Pnma, whose b is the shortest axis", "species": "HI (hydrogen iodide), after a reaction on the surface. It is split into I (bonded to the surface's Si) and H (bonded to the surface's Si). Within the adsorbate 1 I–H bond opened. Within the slab 4 Ni–Si bonds opened.", "structure_from": "r²SCAN+rVV10 in our DFT code relaxed it, after a search with a learned potential. That search was for the whole adsorbate and met this product on the way, so other products may lie lower, and the barrier to it wasn't calculated. In that functional it lies at -2.33 eV from the clean slab and the free adsorbate.", "series": ["Core levels of the products of the adsorption of the hydrogen halides on bare NiSi(010), in the setting Pnma, whose b is the shortest axis, changing the halogen", "Core levels of the products of the adsorption of HI on bare silicides and aluminides, changing the compound"], "slab": "The slab was cut from the bulk crystal, with 5 atomic layers. The lowest 2 are held at the bulk's places. Here its cell has 40 Ni, 40 Si, I and H in all, on 1.13 nm², which makes 0.89 of the added species per nm². This five-layer slab takes a (1×2) distortion of up to 0.5 Å, which is calculated and not a measured one, and an adsorbate can change it. The clean face is metastable, as a rearranged form of a slab of 80 atoms lies about 0.1 eV lower in r²SCAN+rVV10.", "definition": "A binding energy is the energy that takes one electron out of that atom's core shell, with the other electrons relaxed and the nuclei held, as in the main line of an X-ray photoelectron spectrum (XPS). It counts from the Fermi level. For a shift from a gas, the clean face's work function is added. A shift is this line less the other, so that a positive one is a higher binding energy. Its initial-state part is the change in the depth of the shell's Kohn–Sham level without a hole, and its final-state part is the rest, which is negative where the hole is better screened. Satellites, multiplets and vibrations are left out.", "method": "Plane-wave PAW DFT in VASP 6.6.1, in r²SCAN, RPBE and PBEsol, all on that one structure, with a cutoff of 450 eV, real-space projectors, Gaussian smearing of 0.15 eV, a shifted 3×3 mesh, and the Coulomb kernel cut off across the vacuum. The PAW files are Ni, Si_GW, I and H. Each energy is the difference of two self-consistent total energies, with and without the hole (ΔSCF). The hole is spherical and has no spin, and the rest of the core is frozen. The runs have no spin. The electron goes to the Fermi level. Our own classical correction, for a charge and its mirror image with the calculated dipole, takes out the repulsion of the hole's periodic images. Charges are Bader's, from critic2, and count the hole's own. They're only a rough guide to a shift, since a hole makes its atom's basin swell, and the border between two atoms of one element moves easily. So a species' gain of Bader electrons overstates what the hole draws from the slab, most of all where its atom is bonded to the surface. A bond here is a distance within about 0.4 Å of the sum of two covalent radii.", "scale": "The calculation gives only differences, so each functional is made to match one measured line of each element, which no shift depends on: I 3d5/2 at 627.56 eV in HI gas (as given by Beach, 1985); Si 2p3/2 at 107.1 eV in SiH4 gas (our estimate from the 107.3 eV that Ozaki et al., 2016 give for Si 2p, which we take for the doublet's centre); Ni 2p3/2 at 852.8 eV from the Fermi level in NiAl (as given by Hsu et al., 1988).", "known_errors": "Our lab check was on faces of metals, clean and with atoms or small molecules. r²SCAN missed 19 measured shifts of the substrate's own top atoms by 0.07 eV on average, or 20% of their mean size (RPBE by 0.06 eV and PBEsol by 0.06 eV), and by 0.1 at most, and had the right sign in 15 of the 15 of 0.2 eV or more. It missed 34 binding energies by 0.20 eV on average, or 0.05% (RPBE by 0.26 eV and PBEsol by 0.27 eV), and by 0.7 at most. In a change of those from one species or surface to another it missed by 0.29 eV, or 23% of the changes' mean size. That met our own marks. It had no case like this one, with such a species on this sort of substrate, so these values' errors may be larger. The scale of Ni is set in a metallic crystal, and carries over to other materials less well. On such scales r²SCAN's binding energies of gases were off from measurements by -0.1 to +0.1 eV for Sn, -1.2 to -0.3 eV for Ti, -1.1 to -0.3 eV for Cr, +0.3 to +0.4 eV for Fe and +0.2 to +0.9 eV for Co (at most 0.3%), and no other element was tested. A distance between such a line and another element's has that error too, and shifts between like compounds should be surer. On the molecules by which we chose the PAW files, r²SCAN's shifts differed on average from those of all-electron PySCF, whose whole core relaxes, by 0.05 eV for I (1%; 3 molecules; 0.32 eV in the final-state part alone), 0.18 eV for Si (7%; 6 molecules; 0.11 eV in the final-state part alone) and 0.08 eV for Ni (8%; 3 molecules; 0.23 eV in the final-state part alone). In tests on Al, Cu or Ru, a line moved by 0.02 eV on average and 0.07 at most with the holes twice as far apart, at the same coverage (6 holes, in PBEsol); by 0.01 eV on average and 0.02 at most with a finer k-mesh (6 holes, in PBEsol); by 0.04 eV on average and 0.14 at most with a cutoff of 600 eV and exact projectors (6 holes, in r²SCAN). At the top of a tall species the holes' distance moved one by 0.11 eV. No thicker slab of a metal was tested. No shift of a surface species from a free molecule was checked against measurements, and such a one also has the error of the face's vacuum level. The lines are for this coverage, and include the field of the species in the other cells. In three PBEsol tests outside metals, a quarter of the coverage moved a line by 0.14 to 0.37 eV, or 14 to 27% of the species' change to the vacuum level. A line also depends on its structure: bonds 0.02 Å shorter moved one molecule's Hf 4f by 0.22 eV.", "substrate": {"about": "Its own lines are of a hole in a supercell of 96 atoms of the bulk crystal, at the slab's calculated lattice. The scales' crystals have lattices of their own, so even a pure metal's line can differ a little from the one that sets its scale.", "binding_energy_eV": {"Ni 2p3/2": {"r²SCAN": 853.74, "RPBE": 853.68, "PBEsol": 853.66}, "Si 2p3/2": {"r²SCAN": 99.57, "RPBE": 99.68, "PBEsol": 99.77}}, "clean_face's_work_function_eV": {"r²SCAN": 4.72, "RPBE": 4.54, "PBEsol": 4.73}, "work_function_with_the_species_in_r²SCAN_eV": 4.9}, "lines": [{"line": "I 3d5/2", "atom": "I1", "which_is": "I, bonded to Si of the surface", "atoms_like_it_with_itself": 1, "bond_lengths_ang": {"surface Si": [2.51]}, "height_over_the_clean_face's_outermost_heavy_atom_ang": 2.4, "binding_energy_eV": {"r²SCAN": 619.21, "RPBE": 619.26, "PBEsol": 619.24}, "shifts": [{"from": "free HI's I bonded to H", "eV": {"r²SCAN": -3.63, "RPBE": -3.76, "PBEsol": -3.58}, "initial-state_part_in_r²SCAN_eV": -0.24, "final-state_part_in_r²SCAN_eV": -3.39}], "in_r²SCAN": {"bader_charge_without_and_with_the_hole_e": [-0.52, 0.0], "species'_gain_of_bader_electrons_with_the_hole": 0.48, "correction_for_the_hole's_images_already_included_eV": -0.03}}, {"line": "Si 2p3/2", "atom": "Si2", "which_is": "surface Si bonded to 4 Ni and Si, and to I of the species", "atoms_like_it_with_itself": 1, "bond_lengths_ang": {"Ni": [2.26, 2.37, 2.42, 2.43], "Si": [2.48], "species I": [2.51]}, "height_over_the_clean_face's_outermost_heavy_atom_ang": 0.1, "binding_energy_eV": {"r²SCAN": 99.64, "RPBE": 99.7, "PBEsol": 99.83}, "shifts": [{"from": "the substrate's own line", "eV": {"r²SCAN": 0.07, "RPBE": 0.03, "PBEsol": 0.06}, "initial-state_part_in_r²SCAN_eV": 0.06, "final-state_part_in_r²SCAN_eV": 0.01}], "in_r²SCAN": {"bader_charge_without_and_with_the_hole_e": [0.61, -0.27], "correction_for_the_hole's_images_already_included_eV": 0.0}}, {"line": "Si 2p3/2", "atom": "Si3", "which_is": "surface Si bonded to H, 4 Ni and Si", "atoms_like_it_with_itself": 1, "bond_lengths_ang": {"H": [1.5], "Ni": [2.27, 2.39, 2.45, 2.45], "Si": [2.48]}, "height_over_the_clean_face's_outermost_heavy_atom_ang": 0.1, "binding_energy_eV": {"r²SCAN": 99.13, "RPBE": 99.23, "PBEsol": 99.33}, "shifts": [{"from": "the substrate's own line", "eV": {"r²SCAN": -0.43, "RPBE": -0.45, "PBEsol": -0.44}, "initial-state_part_in_r²SCAN_eV": -0.54, "final-state_part_in_r²SCAN_eV": 0.11}], "in_r²SCAN": {"bader_charge_without_and_with_the_hole_e": [0.86, -0.06], "correction_for_the_hole's_images_already_included_eV": 0.0}}], "agreement_of_the_functionals": {"shifts_whose_sign_they_agree_on": 2, "shifts_whose_sign_they_disagree_on": 0, "other_shifts_within_0.1_eV_of_zero_in_one_or_more": 1, "their_mean_span": "0.08 eV, or 6% of the shifts' mean size"}, "clean_face's_top_atoms'_binding_energies_in_r²SCAN_eV": ["Si bonded to 4 Ni and Si, 0.0 Å deep: 98.99", "Si bonded to 5 Ni, 0.0 Å deep: 99.49", "Si bonded to 6 Ni and Si, 1.7 Å deep: 99.35"], "structure": {"about": "In Å, with z along the outward normal. The atoms with lines are numbered, and the rest of the species and the slab's nearest atoms follow.", "cell_ang": [[10.179, 0.0, 0.0], [0.0, 11.095, 0.0], [0.0, 0.0, 20.0]], "atoms": ["I1 0.00 0.00 0.00", "Si2 -0.48 -0.80 -2.33", "Si3 4.62 -0.77 -2.27", "H 5.01 -0.21 -0.94", "Ni -2.18 -2.26 -2.47", "Ni 2.92 -2.27 -2.45", "Ni -2.06 0.23 -3.77", "Ni 3.04 0.24 -3.75", "Ni 0.40 -3.04 -2.55", "Ni 0.49 0.83 -3.85", "Ni 5.58 0.83 -3.86", "Ni 5.49 -3.04 -2.55", "Si 1.40 -1.37 -3.83", "Si 6.45 -1.36 -3.83", "Si -1.18 -3.26 -4.13", "Si 3.91 -3.26 -4.13", "Si -0.45 -0.30 -5.63", "Si 4.64 -0.30 -5.63"]}, "run_times": ["the ground state of a slab in VASP, in PBEsol and then RPBE and then r²SCAN (82 atoms): 1,289 s on 16 vCPUs (Intel Xeon).", "a core hole of a slab in VASP, in PBEsol and then RPBE and then r²SCAN, 3 runs (82 atoms): 1,481 to 1,649 s each on 16 vCPUs (Intel Xeon)."]}